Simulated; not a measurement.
{"formula": "Ag2Ga2TeS3", "space_group": "C2", "property": "Bader charges", "method": {"name": "r²SCAN, with Bader's analysis of the density", "program": "our DFT code", "known_error": "In our tests on over 100 crystals, our DFT code's and VASP's mean charges of an element differed by 0.01 e in the median, and by about 0.3 e at most, in perchlorates, where our DFT code's match a calculation with all the electrons."}, "notes": ["A Bader charge is not an oxidation state: in a salt it's usually smaller, and in an alloy it also counts how the atoms share the space.", "Our own script averages the atoms' charges, and gives any maximum of the density on a bond between two like atoms of a non-metal or metalloid to those atoms.", "The values leave out spin–orbit coupling.", "The remaining notes are on the crystal's structure and ground state.", "r²SCAN puts Cu's and Ag's filled d levels too high, so such a compound's gap is typically 0.6 to 1.1 eV too narrow, and can close."], "values": {"mean_charges_e": {"Ag": 0.38, "Ga": 1.17, "Te": -0.46, "S": -0.89}, "mean_basin_volumes_Å3": {"Ag": 22.4, "Ga": 13.8, "Te": 36.6, "S": 26.4}}, "structure": {"cell": {"a": 12.137, "b": 5.794, "c": 6.043, "beta": 117.6}, "sites": [["Ag", "4c", 0.1429, 0, 0.8713], ["Ga", "4c", 0.1291, 0.458, 0.3925], ["Te", "2a", 0, 0.7061, 0], ["S", "2b", 0, 0.2491, 0.5], ["S", "4c", 0.2499, 0.7134, 0.704]], "relaxed_in": "r²SCAN", "starting_structure": "a calculated one, made by putting other elements into a structure from the Materials Project or the Crystallography Open Database and relaxing it with the learned potential PET-OMat"}, "ground_state": {"method": "r²SCAN", "program": "our DFT code", "energy_above_hull_meV_per_atom": 25, "magnetic_order": "none"}, "run_times": {"this_property": ["Our DFT code, r²SCAN single point with Bader charges (8 atoms, 200 k-points): 21 s on 4 vCPUs (Intel Xeon)."]}}